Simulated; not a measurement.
{"formula": "CsZnBP2O8", "space_group": "P-1", "property": "refractive index and optical absorption", "method": {"name": "r²SCAN by independent particles, moved to HSE06's gap, without excitons, local fields, phonons or spin–orbit coupling", "program": "dft", "known_error": "In our tests on 54 crystals with direct gaps over 1.2 eV, it missed the refractive index measured below the gap by 3% on average, while Abbe numbers were about a quarter too high, and absorption near the edge was often only half the measured."}, "notes": ["The onsets share the error of HSE06's gap. In our tests on 19 crystals other than halides to which it gave over 6 eV, HSE06 missed the measured gap, mostly an edge of absorption, by 0.65 eV on average, and was usually too narrow.", "The remaining notes are on the crystal's structure and ground state.", "The gap in r²SCAN is typically 20 to 30% too narrow, by our tests."], "structure": {"cell": {"a": 7.53, "b": 7.903, "c": 8.032, "alpha": 117.93, "beta": 102.84, "gamma": 104.64}, "sites": [["Cs", "2i", 0.2377, 0.3494, 0.0939], ["Zn", "2i", 0.2965, 0.7077, 0.7572], ["B", "2i", 0.2028, 0.9342, 0.4336], ["P", "2i", 0.0567, 0.2279, 0.4346], ["P", "2i", 0.4601, 0.901, 0.2277], ["O", "2i", 0.0475, 0.7602, 0.4147], ["O", "2i", 0.0851, 0.8029, 0.7555], ["O", "2i", 0.1019, 0.0297, 0.3499], ["O", "2i", 0.2476, 0.426, 0.5492], ["O", "2i", 0.2979, 0.8302, 0.3011], ["O", "2i", 0.3428, 0.0917, 0.6469], ["O", "2i", 0.399, 0.7203, 0.0086], ["O", "2i", 0.4867, 0.1108, 0.2576]], "relaxed_in": "r²SCAN", "starting_structure": "a measured one from the Crystallography Open Database"}, "values": {"refractive_index_at_long_wavelengths": 1.57, "electronic_permittivity": 2.46, "refractive_index_at_589_nm": 1.58, "refractive_index_at_589_nm_by_polarisation": {"at 31° from c": 1.57, "at 22° from a": 1.58, "at 24° from b": 1.59}, "birefringence_at_long_wavelengths": 0.013, "birefringence_at_589_nm": 0.013, "abbe_number": 83, "onset_of_direct_absorption_at_1_per_μm_eV": 7.53, "onset_above_band_gap_eV": 0.51, "onset_of_direct_absorption_at_10_per_μm_eV": 8.42, "direct_absorption_at_589_nm_per_μm": 0, "efficiency_of_an_ideal_solar_cell_0.5_μm_thick_by_direct_absorption_percent": 0.0}, "ground_state": {"method": "r²SCAN", "program": "dft", "energy_above_hull_meV_per_atom": 0, "magnetic_order": "none"}, "notes_on_the_results": {"notes": ["Every transition is moved up by 1.23 eV, which makes the least direct gap 7.08 eV, as in HSE06. The band gap in HSE06 is 7.02 eV, and without phonons nothing is absorbed between the two.", "The transition across r²SCAN's least direct gap, at Γ, is forbidden or nearly so: its Kane energy 2|p|²/m is under 0.01 eV. The first transition at that point whose mean Kane energy is 1 eV or more lies 1.05 eV higher.", "Direct absorption that is under 1 per μm, but can still matter in a thick piece, begins at the least direct gap of 7.08 eV.", "Some polarisation reaches 1 per μm at 7.23 eV, and at 7.83 eV all of them do, a spread of 0.60 eV. The first polarisation lies nearly perpendicular to the bc plane and the last at 24° from b, 89° apart.", "Up to 14 eV, the mean ε₂, smoothed, has a peak of 0.87 at 9.0 eV."]}, "run_times": {"this_property": ["HSE06 single point with band energies (26 atoms, 3×3×3 k-mesh, bands at 9 k-points): 48 s on 16 vCPUs (AMD EPYC).", "r²SCAN single point with independent-particle optics, 2 runs (26 atoms, 4×4×4 k-mesh): 29 s (1 k-point for the optics, 55 empty bands) and 5.6 min (85 empty bands) on 16 vCPUs (AMD EPYC).", "Together these used 1.8 vCPU-hours."]}}